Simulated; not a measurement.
{"formula": "Ca4SbAsO", "space_group": "I4mm", "property": "infrared spectrum", "method": {"name": "r²SCAN, from the harmonic vibrations at Γ and the Born charges", "program": "dft", "known_error": "In our tests of r²SCAN on 200 measured infrared and Raman lines of 41 crystals, half of the frequencies were within 1.6% and nine in ten within 7%, soft ones worst, but no intensity was compared with a measurement."}, "notes": ["By symmetry, the optical modes are B1, seen in Raman spectra alone; and 5A1 + 6E, seen in both Raman and infrared spectra.", "Only a few kinds of bond are examined in naming a mode's motion, so it may also stretch others.", "The lines are at their harmonic, transverse frequencies. Stability away from Γ wasn't calculated. Intensities are areas, averaged over directions and for a mole of the formula as it's written. A relative one has the largest as 100, and is null where symmetry forbids the line. Brackets give the direction of the field that is absorbed. Only the main shares of the kinetic energy are given.", "The values leave out spin–orbit coupling.", "The remaining notes are on the crystal's structure and ground state.", "The gap in r²SCAN is typically 20 to 30% too narrow, by our tests.", "With spin–orbit coupling a gap in r²SCAN is usually too narrow, so it needn't be nearer the real one than the gap without."], "values": {"infrared_active_lines": 11, "strongest_line_cm-1": 378, "its_intensity_km_per_mol": 1413, "total_intensity_km_per_mol": 3930, "highest_polar_longitudinal_frequency_cm-1": 422, "lines": [{"frequency_cm-1": 91, "symmetry": "E (⊥ c)", "relative_intensity": 0, "raman_active": true, "kinetic_energy": "Sb 47%, As 37%"}, {"frequency_cm-1": 112, "symmetry": "E (⊥ c)", "relative_intensity": 47, "raman_active": true, "kinetic_energy": "Ca 72%, As 23%"}, {"frequency_cm-1": 132, "symmetry": "A1 (∥ c)", "relative_intensity": 9, "raman_active": true, "kinetic_energy": "Ca 48%, Sb 29%, As 16%"}, {"frequency_cm-1": 142, "symmetry": "E (⊥ c)", "relative_intensity": 0, "raman_active": true, "kinetic_energy": "Ca 85%"}, {"frequency_cm-1": 146, "symmetry": "B1", "relative_intensity": null, "raman_active": true, "kinetic_energy": "Ca 100%"}, {"frequency_cm-1": 150, "symmetry": "E (⊥ c)", "relative_intensity": 27, "raman_active": true, "kinetic_energy": "Ca 76%"}, {"frequency_cm-1": 154, "symmetry": "A1 (∥ c)", "relative_intensity": 0, "raman_active": true, "kinetic_energy": "Ca 45%, Sb 38%"}, {"frequency_cm-1": 177, "symmetry": "A1 (∥ c)", "relative_intensity": 34, "raman_active": true, "kinetic_energy": "As 61%, Ca 38%"}, {"frequency_cm-1": 247, "symmetry": "A1 (∥ c)", "relative_intensity": 6, "raman_active": true, "kinetic_energy": "Ca 93%"}, {"frequency_cm-1": 253, "symmetry": "E (⊥ c)", "relative_intensity": 23, "raman_active": true, "kinetic_energy": "Ca 87%"}, {"frequency_cm-1": 327, "symmetry": "A1 (∥ c)", "relative_intensity": 32, "raman_active": true, "kinetic_energy": "O 66%, Ca 34%"}, {"frequency_cm-1": 378, "symmetry": "E (⊥ c)", "relative_intensity": 100, "raman_active": true, "kinetic_energy": "O 79%, Ca 21%", "motion": "stretches Ca–O"}]}, "structure": {"cell": {"a": 4.594, "c": 16.121}, "sites": [["Ca", "2a", 0, 0, 0], ["Ca", "2a", 0, 0, 0.3458], ["Ca", "4b", 0, 0.5, 0.1581], ["Sb", "2a", 0, 0, 0.8026], ["As", "2a", 0, 0, 0.5286], ["O", "2a", 0, 0, 0.1462]], "relaxed_in": "r²SCAN", "starting_structure": "a calculated one, made by putting other elements into a structure from the Materials Project or the Crystallography Open Database and relaxing it with the learned potential PET-OMat"}, "ground_state": {"method": "r²SCAN", "program": "dft", "energy_above_hull_meV_per_atom": 1, "magnetic_order": "none"}, "notes_on_the_results": {"notes": ["The Born charges, as means over directions and each element's atoms, are 2.29 for Ca, −2.93 for Sb, −3.11 for As and −3.12 for O."]}, "run_times": {"this_property": ["r²SCAN DFPT Γ-point phonons, permittivity and Born charges with their ground state (7 atoms, 100 k-points, 600-point k-mesh for the density and further k-points of its own for the field's response): 48 s on 16 vCPUs (AMD EPYC)."]}}